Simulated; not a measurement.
{"formula": "Ca2Pd5Zn5", "space_group": "Pmmm", "property": "optical response and colour of a metal", "method": {"name": "r²SCAN", "program": "dft", "known_error": "In our tests on 21 metals, its reflectance near 633 nm missed the measured one by 4 percentage points in the median, but by 19 to 28 in copper, TiN and AuAl₂, and in an earlier test by 38 in VN."}, "notes": ["The spectrum is that of independent particles, without local fields or spin–orbit coupling. The free electrons' damping isn't calculated, but taken as 0.1 eV. The transitions between bands are smeared by 0.1 eV, and their lifetimes, which would smooth peaks and dips, are left out.", "A reflectance is a flat surface's at normal incidence, and the colour is that of its mirror reflection in daylight. They and ε are means over polarisations. The film is free-standing and has that mean ε, and the sunlight is AM1.5G. The sphere is far smaller than the wavelength, and a value for a range is a mean over photon energy.", "The lowest plasmon is taken as the first energy at which ε₁ rises through zero with an ε₂ under 2, or under 5 if that zero is sharp. The strongest peak of energy loss can lie far higher."], "structure": {"cell": {"a": 4.242, "b": 5.274, "c": 9.299}, "sites": [["Ca", "1a", 0, 0, 0], ["Ca", "1g", 0, 0.5, 0.5], ["Pd", "1d", 0.5, 0, 0.5], ["Pd", "2q", 0, 0, 0.3163], ["Pd", "2r", 0, 0.5, 0.1655], ["Zn", "1f", 0.5, 0.5, 0], ["Zn", "4v", 0.5, 0.2505, 0.2534]], "relaxed_in": "r²SCAN", "starting_structure": "a calculated one from the Alexandria database"}, "values": {"unscreened_plasma_energy_of_free_electrons_eV": 4.84, "least_unscreened_plasma_energy_over_polarisations_eV": 3.47, "polarisation_of_plasmon_and_onset": "along a", "lowest_plasmon_eV": 6.46, "interband_onset_eV": null, "reflectance_percent": {"450 nm": 53, "550 nm": 61, "633 nm": 67, "650 nm": 68}, "permittivity_at_633_nm": {"ε1": -11, "ε2": 13}, "interband_ε2": {"0.5 eV": 77, "0.75 eV": 50, "1 eV": 39, "1.25 eV": 23, "1.5 eV": 19, "2 eV": 12, "3 eV": 7.5, "5 eV": 4.5}, "plasmonic_quality_−ε1/ε2_at_633_nm": 0.9, "colour_CIELAB": {"L*": 83, "a*": 3, "b*": 9, "C*": 9}, "sunlight_absorbed_by_an_opaque_piece_percent": 32, "daylight_through_a_10_nm_film_percent": 37, "width_of_hyperbolic_range_eV": 0.0, "absorption_of_a_small_sphere_in_water_um2_per_um3": {"400 to 700 nm": 25, "700 to 1350 nm": 4.5}, "mean_interband_ε2_from_800_to_2500_nm": 38}, "ground_state": {"method": "r²SCAN", "program": "dft", "energy_above_hull_meV_per_atom": 5, "magnetic_order": "none"}, "notes_on_the_results": {"notes": ["The free electrons' plasma energy is 4.84 eV (6.6 along a, 3.5 along b and 3.9 along c). The plasmon is given for light polarised along a, where the crystal conducts best. With the transitions between bands, the lowest plasmon lies at 6.46 eV, where that polarisation's ε₁ rises through zero and ε₂, with the free electrons' part, is 1.8. By axis, the lowest plasmons are: 6.46 eV along a, none under 8 eV (a zero at 0.64 eV is too damped) along b and none under 8 eV (a zero at 6.74 eV is too damped) along c.", "For light polarised along a, the ε₂ of the transitions between bands is already over 1 at 0.3 eV, the lowest energy that is looked at, so no onset is given. A clear window, in which it stays under 1 just above the plasmon, is looked for only where the plasmon lies under 5 eV.", "At 633 nm, by axis, ε is −18 + 15i along a, −8.1 + 11i along b and −8.2 + 12i along c. Depending on the polarisation, it reflects 76% along a, 63% along b and 63% along c, a contrast of 13 points.", "The absorption of a small sphere of it in water has no strong, clear peak between 0.5 and 5 eV, but rises to 109 μm² per μm³ by 5 eV. The sphere's plasmon needs ε₁ near −3.5 and a small ε₂.", "From 6.47 eV to 6.76 eV, ε₁ is negative for one polarisation and positive for another, and that is the widest of several such stretches. But to count as hyperbolic it has to be larger in size than ε₂ in both, and no such range is 0.05 eV wide. Within that stretch it comes nearest at 6.58 eV, where ε is 0.21 + 1.9i along a, −0.30 + 2.5i along b and −0.25 + 2.7i along c."]}, "run_times": {"this_property": ["r²SCAN single point with independent-particle optics (12 atoms, 280 k-points, 140-point k-mesh for the optics, 184 bands, k·p interpolation between the k-points): 4.6 min on 4 vCPUs (AMD EPYC)."]}}